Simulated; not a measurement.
{"formula": "CuRhSnSe4", "space_group": "Imma", "property": "spin–orbit splittings at the band edges", "method": {"name": "r²SCAN with spin–orbit coupling", "program": "dft", "known_error": "In our tests on 11 semiconductors with no atom heavier than tellurium, r²SCAN's split-off energies were typically 5% under the measured ones (in Carrier and Wei, arXiv:cond-mat/0403409), while its gaps are usually too narrow, and its spin splittings have had only one test against measurement (Sakano et al., arXiv:1205.3005)."}, "notes": ["The bands, and so the gap, were made self-consistent with spin–orbit coupling, with no atom moved.", "The crystal has an inversion, which with time reversal keeps every level twofold, so no band's spins are split.", "Coordinates of k are in the reciprocal axes of the conventional cell.", "The remaining notes are on the crystal's structure and ground state.", "r²SCAN puts Cu's and Ag's filled d levels too high, so such a compound's gap is typically 0.6 to 1.1 eV too narrow, and can close."], "structure": {"cell": {"a": 7.577, "b": 7.557, "c": 10.631}, "sites": [["Cu", "4e", 0, 0.25, 0.6197], ["Rh", "4a", 0, 0, 0], ["Sn", "4c", 0.25, 0.25, 0.25], ["Se", "8h", 0, 0.0025, 0.7641], ["Se", "8i", 0.2228, 0.25, 0.9994]], "relaxed_in": "r²SCAN", "starting_structure": "a guess, made by putting other elements into another crystal's structure, and relaxing or resizing it with learned potentials"}, "values": {"r²SCAN_gap_without_the_coupling_eV": 0.42, "r²SCAN_gap_with_the_coupling_eV": 0.41, "valence_top_at": "near k = (0, 0.25, 0)", "conduction_bottom_at": "Γ", "valence_spin_splitting_meV": 0, "valence_spin_splitting_coefficient_α_eV_Å": 0, "conduction_spin_splitting_meV": 0, "conduction_spin_splitting_coefficient_α_eV_Å": 0}, "ground_state": {"method": "r²SCAN", "program": "dft", "energy_above_hull_meV_per_atom": 0, "magnetic_order": "none"}, "notes_on_the_results": {"notes": ["Without the coupling, neither edge is a threefold level that lies clear of the other bands, so no split-off energy is given."]}, "run_times": {"this_property": ["r²SCAN+SOC single point with band energies (14 atoms, 48 k-points, with a search for the band edges over many further k-points): 21 s on 16 vCPUs (AMD EPYC)."]}}